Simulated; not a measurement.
{"series": "Core levels after adsorption of the hydrides of group 15 on bare Cu(111)", "what_changes": "the element", "about": "These values are gathered from the members' own records, and the series may have further members that aren't given here. A pair of members is compared in the methods that have both. The methods disagree on it if two put it in opposite orders, each by more than any stated margin, and it's otherwise too close to tell if one is within that margin. Signs are counted likewise. A percentage is null where the mean size is within the margin. Agreement between methods doesn't show that they're right.", "quantities": [{"quantity": "shift of the named atom's line from the free molecule's, in eV", "methods_and_checks": ["Plane-wave PAW DFT in VASP 6.6.1, as the difference of total energies with and without a core hole, corrected on a surface for the hole's periodic images. Each functional takes the same structure, which r²SCAN+rVV10 in our DFT code relaxed, mostly from a learned potential's proposal. Each element's binding energies are tied to one measured line, so the functionals' agreement on their size shows little, and it's their changes between members that test them. The runs have a frozen core, and on our test molecules r²SCAN's 2p shifts of Al, Si, P and S were on average 6 to 7% larger than all-electron PySCF's, by up to 0.6 eV, and some metals' were off by as large a share or more. A small shift whose initial- and final-state parts nearly cancel can be off by a larger one. A member with unlike atoms of an element gives the sort that its note names. Unless the quantity names an element, that atom can be of another element from one member to the next, as the one that binds comes first. Outside metals each face has its own zero, its vacuum level, so a change of binding energy between faces includes that of their potentials, and spectra wouldn't show it as it stands. Members can differ in their site and coverage, and their own records have the known errors."], "members": [{"member": "NH3", "note": "1s of N in NH3, bonded to 3 H, and to Cu of the surface; counted from free NH3's N bonded to 3 H", "r²SCAN": -0.63, "RPBE": -0.92, "PBEsol": -0.65}, {"member": "PH3", "note": "2p3/2 of P in PH3, bonded to 3 H, and to Cu of the surface; counted from free PH3's P bonded to 3 H; its sort is unchecked against measurements", "r²SCAN": -1.17, "RPBE": -1.45, "PBEsol": -1.21}, {"member": "AsH3", "note": "3d5/2 of As in AsH3, bonded to 3 H, and to Cu of the surface; counted from free AsH3's As bonded to 3 H; its sort is unchecked against measurements", "r²SCAN": -1.37, "RPBE": -1.63, "PBEsol": -1.4}], "agreement": {"margin": 0.1, "all methods": {"on_each_member's_sign": {"agree": 3, "disagree": 0}, "on_each_pair's_order": {"agree": 3, "disagree": 0}}, "RPBE against r²SCAN": {"on_each_member's_sign": {"agree": 3, "disagree": 0}, "on_each_pair's_order": {"agree": 3, "disagree": 0}, "mean_difference": -0.277, "mean_absolute_difference_as_percent_of_the_mean_size": 26.2, "mean_absolute_difference_in_changes_between_members_as_percent_of_their_mean_size": 4.1}, "PBEsol against r²SCAN": {"on_each_member's_sign": {"agree": 3, "disagree": 0}, "on_each_pair's_order": {"agree": 3, "disagree": 0}, "mean_difference": -0.03, "mean_absolute_difference_as_percent_of_the_mean_size": 2.8, "mean_absolute_difference_in_changes_between_members_as_percent_of_their_mean_size": 2.7}}}, {"quantity": "shift from the substrate's own line, of a surface atom that the species has changed, in eV", "methods_and_checks": ["Plane-wave PAW DFT in VASP 6.6.1, as the difference of total energies with and without a core hole, corrected on a surface for the hole's periodic images. Each functional takes the same structure, which r²SCAN+rVV10 in our DFT code relaxed, mostly from a learned potential's proposal. Each element's binding energies are tied to one measured line, so the functionals' agreement on their size shows little, and it's their changes between members that test them. The runs have a frozen core, and on our test molecules r²SCAN's 2p shifts of Al, Si, P and S were on average 6 to 7% larger than all-electron PySCF's, by up to 0.6 eV, and some metals' were off by as large a share or more. A small shift whose initial- and final-state parts nearly cancel can be off by a larger one. A member with unlike atoms of an element gives the sort that its note names. Unless the quantity names an element, that atom can be of another element from one member to the next, as the one that binds comes first. Outside metals each face has its own zero, its vacuum level, so a change of binding energy between faces includes that of their potentials, and spectra wouldn't show it as it stands. Members can differ in their site and coverage, and their own records have the known errors."], "members": [{"member": "NH3", "note": "2p3/2 of surface Cu bonded to 9 Cu, and to N of the species", "r²SCAN": -0.28, "RPBE": -0.28, "PBEsol": -0.27}, {"member": "PH3", "note": "2p3/2 of surface Cu bonded to 9 Cu, and to P of the species; its sort is unchecked against measurements", "r²SCAN": 0.37, "RPBE": 0.37, "PBEsol": 0.36}, {"member": "AsH3", "note": "2p3/2 of surface Cu bonded to 9 Cu, and to As of the species; its sort is unchecked against measurements", "r²SCAN": 0.18, "RPBE": 0.18, "PBEsol": 0.17}], "agreement": {"margin": 0.1, "all methods": {"on_each_member's_sign": {"agree": 3, "disagree": 0}, "on_each_pair's_order": {"agree": 3, "disagree": 0}}, "RPBE against r²SCAN": {"on_each_member's_sign": {"agree": 3, "disagree": 0}, "on_each_pair's_order": {"agree": 3, "disagree": 0}, "mean_difference": 0.0, "mean_absolute_difference_as_percent_of_the_mean_size": 0.0, "mean_absolute_difference_in_changes_between_members_as_percent_of_their_mean_size": 0.0}, "PBEsol against r²SCAN": {"on_each_member's_sign": {"agree": 3, "disagree": 0}, "on_each_pair's_order": {"agree": 3, "disagree": 0}, "mean_difference": -0.00333, "mean_absolute_difference_as_percent_of_the_mean_size": 3.6, "mean_absolute_difference_in_changes_between_members_as_percent_of_their_mean_size": 3.1}}}]}